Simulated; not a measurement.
{"formula": "Ba6SrZr(BO3)6", "space_group": "R-3", "property": "refractive index and optical absorption", "method": {"name": "r²SCAN by independent particles, moved to HSE06's gap, without excitons, local fields, phonons or spin–orbit coupling", "program": "dft", "known_error": "In our tests on 54 crystals with direct gaps over 1.2 eV, it missed the refractive index measured below the gap by 3% on average, while Abbe numbers were about a quarter too high, and absorption near the edge was often only half the measured."}, "notes": ["Coordinates of k are in the reciprocal axes of the conventional cell.", "The remaining notes are on the crystal's structure and ground state.", "The gap in r²SCAN is typically 20 to 30% too narrow, by our tests."], "structure": {"cell": {"a": 12.982, "c": 9.627}, "sites": [["Ba", "18f", 0.0371, 0.4678, 0.3092], ["Sr", "3a", 0, 0, 0], ["Zr", "3b", 0, 0, 0.5], ["B", "18f", 0.0596, 0.1925, 0.2433], ["O", "18f", 0.0092, 0.2575, 0.1995], ["O", "18f", 0.0377, 0.8692, 0.1605], ["O", "18f", 0.0423, 0.1517, 0.3822]], "relaxed_in": "r²SCAN", "starting_structure": "a calculated one from the Materials Cloud three-dimensional crystals database, as copied in the data set Massive Atomic Diversity"}, "values": {"refractive_index_at_long_wavelengths": 1.75, "electronic_permittivity": 3.06, "refractive_index_at_589_nm": 1.77, "birefringence_at_long_wavelengths": 0.007, "birefringence_at_589_nm": 0.007, "abbe_number": 54, "onset_of_direct_absorption_at_1_per_μm_eV": 5.93, "onset_above_band_gap_eV": 0.05, "onset_of_direct_absorption_at_10_per_μm_eV": 6.06, "direct_absorption_at_589_nm_per_μm": 0, "efficiency_of_an_ideal_solar_cell_0.5_μm_thick_by_direct_absorption_percent": 0.0}, "ground_state": {"method": "r²SCAN", "program": "dft", "energy_above_hull_meV_per_atom": 0, "magnetic_order": "none"}, "notes_on_the_results": {"notes": ["Every transition is moved up by 1.18 eV, which makes the least direct gap 5.93 eV, as in HSE06. The band gap in HSE06 is 5.88 eV, and without phonons nothing is absorbed between the two.", "The transition across r²SCAN's least direct gap, at the zone-boundary point k = (0, 1, 0.5), is weak: its Kane energy 2|p|²/m is 0.19 eV, as a mean over polarisations (0.06 across c and 0.45 along c). Several states lie at each end, and the Kane energy is summed over those at one end. The first transition at that point whose mean Kane energy is 1 eV or more lies 1.44 eV higher.", "Up to 13 eV, the mean ε₂, smoothed, has peaks of 0.68 at 6.1 eV, 1.9 at 7.7 eV and 4.0 at 10.4 eV.", "The onsets share the error of HSE06's gap. In our tests on crystals other than halides to which it gave 4 to 6 eV, HSE06 missed 14 measured band gaps by 0.4 eV on average, nearly always too narrow, and 28 edges of absorption by as much, either way."]}, "run_times": {"this_property": ["HSE06 single point with band energies (32 atoms, 3×3×3 k-mesh, bands at 2 k-points): 29 s on 16 vCPUs (AMD EPYC).", "r²SCAN single point with independent-particle optics, 2 runs (32 atoms, 54 k-points): 14 s (1 k-point for the optics, 102 empty bands) and 8.3 min (139 empty bands) on 16 vCPUs (AMD EPYC).", "Together these used 2.4 vCPU-hours."]}}